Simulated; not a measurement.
{"title": "On SnF₄(001), TiCl₄ hands one Cl to one Sn atom, and leaves with one of the surface's halogen atoms", "sort": "barrier of a ligand exchange", "process": "A model of a step in thermal atomic layer etching. Materials and reagents are varied systematically, so this pair needn't be a known or workable etch.", "equation": "F* + TiCl₄ → Cl* + TiFCl₃", "notation": "A star marks what is bound to the surface. Each gas is the one written molecule, though some would condense or form dimers, as those of Al and Ga do strongly.", "surface": "SnF₄(001). The reacting atom is one of the top Sn atoms, chosen for its low coordination. It starts with 6 F as neighbours, of which 2 F are terminal. Only paths that hand the ligand to that atom were searched.", "series": [{"series": "On fluorides and fluorinated surfaces, TiCl₄ hands one Cl to a metal atom, and leaves with one of the surface's halogen atoms", "what_changes": "the surface", "here": "SnF₄(001)"}, {"series": "On SnF₄(001), a reagent hands one Cl to one Sn atom, and leaves with one of the surface's halogen atoms", "what_changes": "the reagent", "here": "TiCl₄"}, {"series": "On SnF₄(001), MCl₄ hands one Cl to one Sn atom, and leaves with one of the surface's halogen atoms", "what_changes": "the central atom M", "here": "Ti"}, {"series": "On SnF₄(001), TiCl₄ hands one Cl after another to one Sn atom", "what_changes": "the number that the atom has already", "here": 0}, {"series": "On SnF₄(001), TiL₄ hands one L to one Sn atom, and leaves with one of the surface's halogen atoms", "what_changes": "the ligand L", "here": "Cl"}], "method": {"slab": "The slab was cut from the crystal, at r²SCAN+rVV10's lattice, as a stoichiometric and nonpolar one whose ending the learned potential PET-MAD chose. Both its sides were relaxed in r²SCAN+rVV10 before its lowest atoms were held. For this record DFT relaxed all but the 40 held atoms of the slab's 150 (Sn₃₀F₁₂₀), in a periodic cell of 12.84 by 12.84 Å at 90° (1.65 nm²) that is 27.5 Å high.", "dft": "Plane-wave PAW DFT, with a cutoff of 570 eV (around which the plane waves fade out), the Γ point alone, Gaussian smearing of 0.02 eV and a dipole correction. Each gas is one molecule in a box, at the same cutoff. Structures were converged on r²SCAN+rVV10's own forces, to 0.03 eV/Å unless a doubt says otherwise, by our optimiser, in which a learned potential only chooses the next point. Each energy is then a single point with a search for lower electronic states, magnetic ones included. The values in HSE06-D3(BJ), rev-vdW-DF2, RPBE and ωB97M-V are such single points on r²SCAN+rVV10's structures, and not those methods' own minima or saddles. RPBE has no dispersion term, so can put a state that dispersion binds, as it does a large adsorbed molecule, far too high.", "search": "Paths were searched with the potential PET-MAD (PET-MAD-S 1.6, learned from r²SCAN without spin), with D3(BJ) added. From 60 choices of reacting atoms it relaxed 224 poses with the bonds half made, tried to climb from 32 of them to saddles, and drove the bonds from 20 other starts, and found 18 paths, repeats included. The choices were of these sorts: Ti goes to a terminal F of the same Sn atom; Ti goes to a terminal F that isn't bonded to that Sn atom; Ti goes to a bridging F of the same Sn atom. 3 of the lowest paths were then tried in DFT. The record gives one that runs downhill from the gas if there is one, and otherwise the lowest, preferring those without side reactions. Each saddle has a negative curvature in DFT, and was followed down on both sides. A lower path, or another reaction altogether, may exist. Any barrier between the gas and the path's start wasn't searched for in DFT. Where a path's products lie above its saddle, it was ranked mostly by their energy in the potential. The potential also searched for deeper bound states, from about 30 starts in which the ligand had already passed. By the potential, none was deep enough for its rise to the products to exceed the path's largest.", "zero_point_terms": "They are harmonic, from the vibrations of 12 atoms at and around the reacting bonds, with all the others held.", "warnings": "The optimiser's points go through the program's interface for dynamics, which can warn of a trajectory's energy whenever the search jumps to an unrelated structure. A real change of electronic state at a given structure shows against its single point, and is then listed as a doubt."}, "known_errors": ["This sort missed our check against the temperatures at which chlorosilanes begin to exchange Cl for F on fluoride powders, which tests only an order. Over 14 cases, the path's highest point over the free reagent in r²SCAN+rVV10 put 16 of 22 like pairs (73%) in the measured order, where the mark was 75% and chance gives 50%. No other reagent or sort of surface was tested. Si(CH₃)₄, which doesn't react, lay above SiCl₄ on 5 of the 5 fluorides that have both values, where the mark was 5 of 6. No single step's measured barrier was found.", "A search with twice the effort and another seed led DFT to a highest saddle or a product over 0.1 eV lower in 8 of 28 repeated cases (by up to 1.19 eV), and to another sort of outcome in 3. On bare oxides alone, it found a lower one in 4 of 7. A finer k-mesh changed 14 cases' energies by 0.003 eV on average (0.4% of their mean size), and by at most 0.01.", "Molecules and crystals passed our check of the changes between like cases, against measured or tabulated enthalpies, which include the vibrations that these energies lack. r²SCAN+rVV10's mean errors, with their shares of the enthalpies' mean size, were 0.17 eV (5%) for 19 sublimations of halides, 0.10 eV (9%) for 13 gaseous dimers and adducts, 0.31 eV (33%) for 9 gas reactions that each exchange two to four F for Cl (half of it from InF₃ alone) and 0.33 eV (35%) for 4 reactions that form gaseous acetylacetonates. In the first two groups its values mostly lie above the enthalpies. On r²SCAN+rVV10's structures the four shares were 4, 8, 50 and 52% in HSE06-D3(BJ); 11, 10, 39 and 46% in rev-vdW-DF2; 43, 42, 41 and 53% in RPBE; 4, 5, 35 and 24% in ωB97M-V.", "Energies are electronic ones, extrapolated to no smearing, with no zero-point, thermal or entropy terms and no spin–orbit coupling. They hold for this slab and coverage, and the slab's size wasn't varied for this case."], "reacting_bonds": {"site_and_mechanism": "Ti goes to a terminal F of the same Sn atom", "bonds_to_form": ["Cl155–Sn13", "Ti151–F79"], "bonds_to_break": ["Ti151–Cl155"], "bonds_free_to_break_or_stay": ["F79–Sn13"]}, "outcome": "One saddle was found on the path. The step's largest rise is from the path's end to the products apart.", "values": [{"quantity": "barrier", "definition": "The energy of the saddle less that of the path's start.", "eV": {"r²SCAN+rVV10": 0.3, "HSE06-D3(BJ)": 0.36, "rev-vdW-DF2": 0.27, "RPBE": 0.41, "ωB97M-V": 0.34}, "agreement": "The slab's 4 methods with dispersion span 0.09 eV, or 30% of r²SCAN+rVV10's value.", "zero_point_term_to_add_eV": {"r²SCAN+rVV10": 0.0}}, {"quantity": "saddle's energy from the gas", "definition": "The energy of the saddle less that of the reactants apart. It's negative where the saddle lies below the gas's level.", "eV": {"r²SCAN+rVV10": -0.16, "HSE06-D3(BJ)": -0.04, "rev-vdW-DF2": 0.02, "RPBE": 1.01, "ωB97M-V": -0.1}, "agreement": "The slab's 4 methods with dispersion lie on both sides of zero, and span 0.18 eV, or 112% of r²SCAN+rVV10's value. RPBE, without dispersion, has the opposite sign to r²SCAN+rVV10.", "zero_point_term_to_add_eV": {"r²SCAN+rVV10": 0.02}}, {"quantity": "reverse barrier", "definition": "The energy of the saddle less that of the path's end.", "eV": {"r²SCAN+rVV10": 0.95, "HSE06-D3(BJ)": 1.04, "rev-vdW-DF2": 0.93, "RPBE": 0.99, "ωB97M-V": 1.06}, "agreement": "The slab's 4 methods with dispersion span 0.13 eV, or 14% of r²SCAN+rVV10's value.", "zero_point_term_to_add_eV": {"r²SCAN+rVV10": 0.0}}, {"quantity": "largest rise", "definition": "Each method's own largest rise from one state to a later one, between the reactants and the products, among the states that it calculated. In r²SCAN+rVV10 it's from the path's end to the products apart.", "eV": {"r²SCAN+rVV10": 0.6, "HSE06-D3(BJ)": 0.51, "rev-vdW-DF2": 0.36, "RPBE": 1.01, "ωB97M-V": 0.56}, "agreement": "The slab's 4 methods with dispersion span 0.24 eV, or 40% of r²SCAN+rVV10's value.", "zero_point_term_to_add_eV": {"r²SCAN+rVV10": -0.02}}, {"quantity": "adsorption energy", "definition": "The energy of the path's start less that of the reactants apart. It's negative where the gas binds, before it reacts. Only places near the reacting sites were searched.", "eV": {"r²SCAN+rVV10": -0.46, "HSE06-D3(BJ)": -0.4, "rev-vdW-DF2": -0.25, "RPBE": 0.6, "ωB97M-V": -0.45}, "agreement": "The slab's 4 methods with dispersion agree on the sign, and span 0.21 eV, or 46% of r²SCAN+rVV10's value. RPBE, without dispersion, has the opposite sign to r²SCAN+rVV10.", "zero_point_term_to_add_eV": {"r²SCAN+rVV10": 0.02}}, {"quantity": "reaction energy", "definition": "The energy of the products apart less that of the reactants apart. It's negative where the step releases energy. The surface after was relaxed from this path's end, and may not be in its lowest form.", "eV": {"r²SCAN+rVV10": -0.51, "HSE06-D3(BJ)": -0.57, "rev-vdW-DF2": -0.54, "RPBE": -0.46, "ωB97M-V": -0.6}, "agreement": "The slab's 4 methods with dispersion agree on the sign, and span 0.09 eV, or 18% of r²SCAN+rVV10's value. RPBE, without dispersion, has the same sign as r²SCAN+rVV10.", "zero_point_term_to_add_eV": {"r²SCAN+rVV10": 0.0}}, {"quantity": "reaction energy before anything leaves", "definition": "The energy of the path's end less that of the reactants apart.", "eV": {"r²SCAN+rVV10": -1.11, "HSE06-D3(BJ)": -1.08, "rev-vdW-DF2": -0.9, "RPBE": 0.02, "ωB97M-V": -1.16}, "agreement": "The slab's 4 methods with dispersion agree on the sign, and span 0.26 eV, or 23% of r²SCAN+rVV10's value.", "zero_point_term_to_add_eV": {"r²SCAN+rVV10": 0.02}}, {"quantity": "desorption energy of what leaves", "definition": "The energy of the products apart less that of the path's end. It includes the surface's relaxation afterwards, and no barrier to it was searched for.", "eV": {"r²SCAN+rVV10": 0.6, "HSE06-D3(BJ)": 0.51, "rev-vdW-DF2": 0.36, "RPBE": -0.48, "ωB97M-V": 0.56}, "agreement": "The slab's 4 methods with dispersion agree on the sign, and span 0.24 eV, or 40% of r²SCAN+rVV10's value. RPBE, without dispersion, has the opposite sign to r²SCAN+rVV10.", "zero_point_term_to_add_eV": {"r²SCAN+rVV10": -0.02}}], "rate_constants": {"about": "log₁₀ of rates in s⁻¹ over one saddle at one site, by harmonic transition-state theory. Each takes its method's energies, and r²SCAN+rVV10's quantum vibrations of the atoms that the zero-point terms cover, with those under 50 cm⁻¹ raised to that. The spread is that of the methods with dispersion. It isn't the whole error, since tunnelling, other paths, anharmonic motion and the other atoms' entropy are left out. None is given where a barrier is too low for the theory, or from a molecule that the method binds by under 3kT. They haven't been checked against measurements, and aren't rates of growth or etching.", "tables": [{"of": "From the gas over the saddle. It's for a free site and an ideal gas at 1 Torr, and holds while adsorbed molecules mostly desorb again. None is given where they would mostly fill the site.", "rates": [{"celsius": 150, "log10_per_second": {"r²SCAN+rVV10": 1.3, "HSE06-D3(BJ)": -0.1, "rev-vdW-DF2": -0.9, "RPBE": -12.6, "ωB97M-V": 0.7}, "spread_in_decades": 2.2}, {"celsius": 250, "log10_per_second": {"r²SCAN+rVV10": 1.1, "HSE06-D3(BJ)": 0.0, "rev-vdW-DF2": -0.6, "RPBE": -10.2, "ωB97M-V": 0.6}, "spread_in_decades": 1.7}, {"celsius": 350, "log10_per_second": {"r²SCAN+rVV10": 1.0, "HSE06-D3(BJ)": 0.1, "rev-vdW-DF2": -0.4, "RPBE": -8.4, "ωB97M-V": 0.6}, "spread_in_decades": 1.4}]}, {"of": "From the path's start over the saddle. The molecule can desorb instead, so this doesn't rank gases by how readily they react. Another stretch of the step rises by more than this barrier, so the whole step can be slower.", "rates": [{"celsius": 150, "log10_per_second": {"r²SCAN+rVV10": 8.1, "HSE06-D3(BJ)": 7.5, "rev-vdW-DF2": 8.5, "RPBE": null, "ωB97M-V": 7.6}, "spread_in_decades": 1.0}, {"celsius": 250, "log10_per_second": {"r²SCAN+rVV10": 8.8, "HSE06-D3(BJ)": 8.3, "rev-vdW-DF2": 9.1, "RPBE": null, "ωB97M-V": 8.4}, "spread_in_decades": 0.8}, {"celsius": 350, "log10_per_second": {"r²SCAN+rVV10": 9.3, "HSE06-D3(BJ)": 8.8, "rev-vdW-DF2": 9.5, "RPBE": null, "ωB97M-V": 8.9}, "spread_in_decades": 0.7}]}, {"of": "Backwards from the path's end over the saddle. The molecule can desorb instead, so this doesn't rank gases by how readily they react.", "rates": [{"celsius": 150, "log10_per_second": {"r²SCAN+rVV10": 0.4, "HSE06-D3(BJ)": -0.6, "rev-vdW-DF2": 0.8, "RPBE": null, "ωB97M-V": -0.9}, "spread_in_decades": 1.7}, {"celsius": 250, "log10_per_second": {"r²SCAN+rVV10": 2.6, "HSE06-D3(BJ)": 1.7, "rev-vdW-DF2": 2.9, "RPBE": null, "ωB97M-V": 1.5}, "spread_in_decades": 1.4}, {"celsius": 350, "log10_per_second": {"r²SCAN+rVV10": 4.1, "HSE06-D3(BJ)": 3.3, "rev-vdW-DF2": 4.3, "RPBE": null, "ωB97M-V": 3.2}, "spread_in_decades": 1.1}]}]}, "states": {"about": "All of these are r²SCAN+rVV10's, unless a key names another method. An atom's number is its place in the cell, and a bonded neighbour is any atom within about 1.3 times the sum of the covalent radii, which at a saddle can be a mere contact. Energies count from the surface before the step, with any arriving gas far away. An imaginary wavenumber is from DFT's curvature along a direction that the optimiser's model gave, so its size is a lower limit. A slab's gap and edges are those of the whole thin slab at its k-points, surface states and underside included, so they aren't the material's own. Where a molecule has no bound empty level, its LUMO is a state of its box. The dipole is the whole cell's, and is positive where its positive end is on top.", "in_order": [{"state": "the surface before the step", "is": "a minimum", "lengths_Å": {"F79–Sn13": 1.87}, "bonded_neighbours_Å": {"Sn13": "F79 1.87, F80 1.89, F117 2.03, F78 2.03, F83 2.03, F92 2.03", "F79": "Sn13 1.87"}, "bader_charges_e": {"Sn13": 2.87, "F79": -0.66}, "gap_eV": {"r²SCAN+rVV10": 4.47, "HSE06-D3(BJ)": 5.94}, "band_edges_from_the_vacuum_eV": {"r²SCAN+rVV10": {"highest_filled": -11.32, "lowest_empty": -6.85}, "HSE06-D3(BJ)": {"highest_filled": -12.55, "lowest_empty": -6.61}}, "dipole_e_Å": 0.0}, {"state": "the arriving gas", "is": "a molecule of TiCl₄", "lengths_Å": {"Ti151–Cl155": 2.17}, "bonded_neighbours_Å": {"Ti151": "Cl152 2.17, Cl155 2.17, Cl154 2.17, Cl153 2.17", "Cl155": "Ti151 2.17"}, "bader_charges_e": {"Ti151": 2.03, "Cl155": -0.51}, "homo_lumo_gap_eV": {"r²SCAN+rVV10": 4.07, "HSE06-D3(BJ)": 5.11}}, {"state": "the path's start", "is": "a minimum", "energy_eV": -0.46, "lengths_Å": {"Cl155–Sn13": 3.97, "Ti151–F79": 3.03, "Ti151–Cl155": 2.2, "F79–Sn13": 1.88}, "bonded_neighbours_Å": {"Sn13": "F79 1.88, F80 1.89, F92 2.03, F78 2.03, F83 2.03, F117 2.04", "F79": "Sn13 1.88", "Ti151": "Cl153 2.16, Cl154 2.16, Cl152 2.20, Cl155 2.20", "Cl155": "Ti151 2.20"}, "bader_charges_e": {"Sn13": 2.87, "F79": -0.69, "Ti151": 2.04, "Cl155": -0.52, "sum over the atoms from the gas": 0.06}, "gap_eV": {"r²SCAN+rVV10": 2.04, "HSE06-D3(BJ)": 2.88}, "dipole_e_Å": 0.15}, {"state": "the saddle", "is": "a saddle", "energy_eV": -0.16, "lengths_Å": {"Cl155–Sn13": 2.84, "Ti151–F79": 2.21, "Ti151–Cl155": 2.33, "F79–Sn13": 1.95}, "angles_deg": {"Ti151–Cl155–Sn13": 90, "F79–Sn13–Cl155": 66, "Cl155–Ti151–F79": 74, "Sn13–F79–Ti151": 124}, "imaginary_wavenumber_per_cm": 57, "bonded_neighbours_Å": {"Sn13": "F80 1.90, F79 1.95, F117 2.04, F78 2.05, F83 2.05, F92 2.08, Cl155 2.84", "F79": "Sn13 1.95, Ti151 2.21", "Ti151": "Cl153 2.17, Cl152 2.17, Cl154 2.17, Cl155 2.33, F79 2.21", "Cl155": "Ti151 2.33, Sn13 2.84"}, "bader_charges_e": {"Sn13": 2.83, "F79": -0.72, "Ti151": 2.07, "Cl155": -0.56}, "gap_eV": {"r²SCAN+rVV10": 2.3, "HSE06-D3(BJ)": 3.13}, "dipole_e_Å": 0.39}, {"state": "the path's end", "is": "a minimum", "energy_eV": -1.11, "lengths_Å": {"Cl155–Sn13": 2.26, "Ti151–F79": 1.78, "Ti151–Cl155": 4.32, "F79–Sn13": 3.72}, "bonded_neighbours_Å": {"Sn13": "F80 1.89, F83 2.05, F92 2.05, F117 2.05, F78 2.05, Cl155 2.26", "F79": "Ti151 1.78", "Ti151": "F79 1.78, Cl153 2.17, Cl152 2.17, Cl154 2.20", "Cl155": "Sn13 2.26"}, "bader_charges_e": {"Sn13": 2.7, "F79": -0.65, "Ti151": 2.15, "Cl155": -0.45}, "gap_eV": {"r²SCAN+rVV10": 1.94, "HSE06-D3(BJ)": 2.8}, "dipole_e_Å": 0.2}, {"state": "the surface after the step", "is": "a minimum", "lengths_Å": {"Cl155–Sn13": 2.27}, "bonded_neighbours_Å": {"Sn13": "F80 1.89, F117 2.05, F78 2.05, F83 2.05, F92 2.05, Cl155 2.27", "Cl155": "Sn13 2.27"}, "bader_charges_e": {"Sn13": 2.7, "Cl155": -0.46}, "gap_eV": {"r²SCAN+rVV10": 3.22, "HSE06-D3(BJ)": 4.21}, "band_edges_from_the_vacuum_eV": {"r²SCAN+rVV10": {"highest_filled": -9.85, "lowest_empty": -6.63}, "HSE06-D3(BJ)": {"highest_filled": -10.6, "lowest_empty": -6.38}}, "dipole_e_Å": 0.2}, {"state": "the leaving gas", "is": "a molecule of TiCl₃F", "lengths_Å": {"Ti151–F79": 1.74}, "bonded_neighbours_Å": {"F79": "Ti151 1.74", "Ti151": "F79 1.74, Cl152 2.18, Cl153 2.18, Cl154 2.18"}, "bader_charges_e": {"F79": -0.59, "Ti151": 2.13}, "homo_lumo_gap_eV": {"r²SCAN+rVV10": 4.17, "HSE06-D3(BJ)": 5.21}}]}, "structures": {"about": "Positions in Å of the reacting groups and the atoms that hold them, with the vacuum along +z. The minima and saddles are r²SCAN+rVV10's. The slab is periodic in its plane, so two bonded atoms may be printed a cell apart.", "the path's start": "Sn13 6.43 0.00 15.57; F78 7.06 1.93 15.59; F79 6.61 -0.06 17.44; F80 6.37 0.02 13.68; F83 8.35 -0.64 15.48; F92 5.78 -1.92 15.59; F117 4.49 0.64 15.67; Ti151 4.51 0.63 19.51; Cl152 3.90 -1.16 18.39; Cl153 2.86 1.18 20.81; Cl154 6.16 0.08 20.79; Cl155 5.09 2.44 18.40", "the saddle": "Sn13 6.38 0.07 15.73; F78 7.32 1.87 15.54; F79 6.57 -0.63 17.55; F80 6.39 0.08 13.83; F83 8.31 -0.61 15.61; F92 5.77 -1.91 15.50; F117 4.38 0.40 15.57; Ti151 5.43 0.13 19.27; Cl152 3.92 -1.36 18.79; Cl153 4.45 1.34 20.78; Cl154 7.11 -0.69 20.39; Cl155 5.55 1.88 17.75", "the path's end": "Sn13 6.42 0.00 15.64; F78 7.07 1.95 15.54; F79 7.66 -2.92 17.58; F80 6.45 -0.01 13.75; F83 8.37 -0.63 15.59; F92 5.77 -1.94 15.53; F117 4.48 0.64 15.50; Ti151 7.47 -3.94 19.03; Cl152 6.08 -2.85 20.29; Cl153 9.31 -3.95 20.19; Cl154 6.66 -5.98 18.84; Cl155 6.34 0.07 17.90"}, "run_times": ["search for a molecule's low forms with the learned potential OrbMol-v2, 2 runs (5 atoms): 14 to 16 s each on 8 vCPUs (AMD EPYC).", "search for the step's paths with the learned potential PET-MAD and D3(BJ) (155 atoms): 4,378 s on 16 vCPUs (Intel Xeon).", "r²SCAN+rVV10 relaxation, with the learned potential PET-MAD choosing the steps, 5 runs (150 to 155 atoms): 49 to 99 s each on 16 vCPUs (AMD EPYC).", "r²SCAN+rVV10 single point, with a search for lower electronic states, 8 runs (150 to 155 atoms): 76 to 108 s each on 16 vCPUs (AMD EPYC).", "r²SCAN+rVV10 relaxation of a molecule in the DFT code, with the learned potential PET-MAD choosing the steps, 3 runs (5 atoms): 20 to 25 s each on 8 vCPUs (AMD EPYC).", "r²SCAN+rVV10 single point of a molecule in the DFT code, with a search for lower electronic states, 5 runs (5 atoms): 30 to 44 s each on 8 vCPUs (AMD EPYC).", "r²SCAN+rVV10 search for saddles and their ends in the DFT code, with the learned potential PET-MAD choosing the steps (155 atoms): 752 s on 16 vCPUs (AMD EPYC).", "rev-vdW-DF2 single point of a molecule in the DFT code, with a search for lower electronic states, 4 runs (5 atoms): 15 to 27 s each on 8 vCPUs (AMD EPYC).", "RPBE single point of a molecule in the DFT code, with a search for lower electronic states, 4 runs (5 atoms): 8 to 14 s each on 8 vCPUs (AMD EPYC).", "HSE06-D3(BJ) single point of a molecule in the DFT code, with a search for lower electronic states, 2 runs (5 atoms): 21 to 23 s each on 8 vCPUs (AMD EPYC).", "ωB97M-V single point of a molecule in the DFT code, with a search for lower electronic states, 2 runs (5 atoms): 53 to 58 s each on 8 vCPUs (AMD EPYC).", "rev-vdW-DF2 single point, with a search for lower electronic states, 3 runs (150 atoms): 56 to 58 s each on 16 vCPUs (AMD EPYC).", "RPBE single point, with a search for lower electronic states, 3 runs (150 atoms): 42 to 50 s each on 16 vCPUs (AMD EPYC).", "HSE06-D3(BJ) single point, with a search for lower electronic states, 3 runs (150 atoms): 15 to 19 s each on one H200.", "ωB97M-V single point, with a search for lower electronic states, 3 runs (150 atoms): 39 to 104 s each on one H200.", "rev-vdW-DF2 single points on 4 structures in the DFT code, with a search for lower electronic states (155 atoms): 225 s on 16 vCPUs (AMD EPYC).", "RPBE single points on 4 structures in the DFT code, with a search for lower electronic states (155 atoms): 222 s on 16 vCPUs (AMD EPYC).", "HSE06-D3(BJ) single points on 4 structures in the DFT code, with a search for lower electronic states (155 atoms): 93 s on one H200.", "ωB97M-V single points on 4 structures in the DFT code, with a search for lower electronic states (155 atoms): 138 s on one H200.", "r²SCAN+rVV10 force constants by finite differences in the DFT code, 5 runs (150 to 155 atoms): 397 to 773 s each on 16 vCPUs (AMD EPYC).", "r²SCAN+rVV10 force constants by finite differences in the DFT code, 2 runs (5 atoms): 84 to 97 s each on 8 vCPUs (AMD EPYC).", "search for bound states with the learned potential PET-MAD and D3(BJ) (155 atoms): 606 s on 16 vCPUs (AMD EPYC).", "search for low forms with the learned potential PET-MAD and D3(BJ) (150 atoms): 2,541 s on 16 vCPUs (AMD EPYC).", "r²SCAN+rVV10 relaxation of a molecule in the DFT code, with the learned potential OrbMol-v2 choosing the steps, 2 runs (5 atoms): 15 to 17 s each on 16 vCPUs (AMD EPYC).", "HSE06-D3(BJ) single point of a molecule in the DFT code, with a search for lower electronic states (5 atoms): 10 s on one H100.", "ωB97M-V single point of a molecule in the DFT code, with a search for lower electronic states, 2 runs (5 atoms): 13 to 16 s each on one H200.", "HSE06-D3(BJ) single point of a molecule in the DFT code, with a search for lower electronic states (5 atoms): 14 s on one H200."]}